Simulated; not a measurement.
{"material": "amorphous SiO₂/largely crystalline HfO₂ with an oxide layer of 50% B and 50% Zr", "family": "dipole layers between amorphous silica and largely crystalline hafnia", "design": {"dopant": "B", "codopant": "Zr", "share": 50}, "added_cations_1e14_per_cm2": {"B": 3.63, "Zr": 3.63}, "method": "Learned potentials made this structure. NEP89 quenched the two films, and PET-MAD relaxed them, and then, with every mass set to 25 u, melted the middle of the stack at 5000 K, held it at 3200 K for 4.5 ps, cooled it to 1400 K in 9 ps and then to 100 K, and relaxed it. r²SCAN at 500 eV (PAW, Γ point, dipole correction) then relaxed it for up to 12 steps, towards 0.12 eV/Å. Atoms tagged 0 stayed where the potentials put them, and those tagged 2 moved as one body. The undoped stacks' and crystalline oxides' values were calculated beforehand in the DFT code, with the same PAW files. A threshold shift is the vacuum step of a blank, which is the same stack with a layer of HfO₂, less this stack's.", "check_against_measurements": "This method missed its check: for six elements, differences between mean shifts were 0.32 V off, where 0.25 was allowed and predicting no change gives 0.44. That supports a large change's direction, and not its size. The other quantities are unchecked. No measured shift was compared for B. No measured shift was compared for Zr.", "limits": "There is no silicon channel, gate metal or fixed charge, and the layer was put at the interface by hand. The potentials have no explicit long-range electrostatics. PET-MAD's energies favour large dipoles more than r²SCAN's do, so it probably exaggerates differences between layers. The slab's free faces can set its gap. The melt's height is fixed by an assumed volume for each oxide, which the added thickness mostly repeats.", "note": "This is one small glass. Its step scatters from glass to glass by 0.6 to 1.2 V, depending on the layer, so only the mean of many is a prediction. A state's shares are as the DFT code divides it among the atoms, and another division would give other shares.", "zero_of_the_shifts": "The blank only adds HfO₂ to HfO₂, which should shift nothing, yet its vacuum step lies 0.26 ± 0.05 V from that of the stack with no layer, for an unknown cause. So the zero of these shifts is unsure by about that much, and those from the blank were mostly more negative than the measured ones. This layer's mean shift is negative from the blank and positive from the stack with no layer, so the calculation doesn't show which way it moves a threshold.", "threshold_shift_of_all_cells_V": {"mean": -0.126, "standard_error": 0.064, "cells": 127, "mean_from_the_stack_with_no_layer": 0.138}, "r2SCAN": {"vacuum_step_hafnia_less_silica_eV": -0.598, "slab_gap_eV": 4.192, "highest_filled_state_shares": {"O": 0.93, "Si": 0.0, "Hf": 0.06, "Zr": 0.0, "B": 0.0}, "lowest_empty_state_shares": {"O": 0.37, "Si": 0.02, "Hf": 0.09, "Zr": 0.51, "B": 0.01}, "threshold_shift_V": -0.573, "largest_force_left_eV_per_angstrom": 0.114, "dopants": {"B": {"effective_coordination_number": 2.97, "oxygen_bond_angstrom": 1.372, "share_of_its_oxygens_on_Si": 0.08, "share_of_its_oxygens_on_Hf": 0.58}, "Zr": {"effective_coordination_number": 4.95, "oxygen_bond_angstrom": 2.069, "share_of_its_oxygens_on_Si": 0.11, "share_of_its_oxygens_on_Hf": 0.68}}, "Si_O_Si_bridges": 47, "oxygens_on_one_Si": 2, "O_O_bonds": 0}, "structure_from_the_learned_potentials": {"cell_angstrom": [10.5, 10.5, 29.0], "elements": "O O O O O Si Si O O O O O O O Si O O Si O O O Si Si Si Si O O Si O O O Si O Si O O O O O O O Si O O O Si O Si O O Si Si O O Si O Si O O Si Si O O O Si O Si O O Si O Si Hf Hf Hf Hf Hf O O O O Hf O O Hf O Hf Hf Hf O O O O Hf O Hf O O O O O O O O O O O O O O O Hf Hf O Hf O Hf O O O Hf O Hf O O O O Hf O Hf O Hf Hf Hf O O O O O O O O O Hf O Zr Zr O O O B O O O O Zr O O O O O O B B Zr B", "tags": "1110111100111110000111101000101100000110110110000100000100101100011000012121212121222121221112221112222122112112122122121111221111112122122122111111111111111111111111", "positions_angstrom": [[3.217, 8.224, 12.614], [2.29, 7.39, 10.292], [2.198, 4.481, 10.032], [6.349, 4.383, 5.784], [6.855, 9.002, 9.262], [3.192, 6.965, 11.555], [1.961, 4.277, 11.621], [4.708, 6.871, 11.098], [3.03, 7.819, 6.136], [0.044, 4.913, 8.514], [10.403, 0.244, 10.026], [4.916, 2.952, 17.867], [8.068, 10.343, 11.216], [6.446, 5.124, 11.608], [2.906, 9.881, 12.292], [4.617, 9.996, 6.304], [5.6, 1.878, 5.79], [1.66, 4.864, 8.57], [2.139, 3.711, 7.538], [1.715, 7.885, 19.119], [7.252, 7.698, 11.465], [6.676, 3.537, 11.485], [2.449, 8.784, 9.457], [7.954, 4.515, 6.048], [6.256, 6.527, 10.888], [3.749, 8.804, 8.485], [10.024, 2.492, 7.47], [2.183, 3.877, 5.917], [6.578, 2.991, 9.947], [4.959, 3.397, 7.863], [10.139, 9.589, 12.48], [9.609, 3.137, 11.509], [3.728, 3.622, 5.487], [8.817, 10.15, 6.184], [9.662, 0.844, 5.452], [1.021, 2.878, 5.322], [1.15, 9.013, 8.482], [5.506, 2.756, 12.302], [6.508, 6.408, 9.298], [2.187, 6.271, 7.975], [0.364, 4.098, 11.92], [4.122, 2.088, 11.744], [5.723, 0.973, 8.262], [9.329, 8.466, 9.876], [2.505, 9.86, 10.698], [6.803, 7.678, 8.335], [1.872, 5.429, 5.509], [10.202, 9.527, 8.966], [5.679, 7.827, 7.166], [4.005, 0.579, 12.329], [5.149, 3.364, 6.235], [10.038, 2.383, 5.842], [9.385, 9.998, 7.685], [8.171, 4.303, 7.663], [5.798, 0.552, 6.68], [4.186, 2.063, 10.112], [9.48, 3.697, 8.411], [8.848, 3.365, 5.302], [9.972, 1.677, 12.086], [4.233, 8.568, 6.971], [7.875, 8.884, 10.527], [9.352, 3.137, 9.912], [7.244, 10.468, 6.301], [8.555, 5.945, 5.531], [9.135, 7.288, 6.251], [2.824, 3.006, 12.139], [5.371, 2.355, 9.041], [8.223, 7.359, 7.61], [0.26, 7.228, 6.428], [1.817, 6.752, 6.464], [8.934, 8.699, 5.449], [9.652, 0.238, 11.467], [0.927, 1.336, 23.262], [7.1, 3.566, 18.778], [3.521, 3.086, 22.177], [10.306, 8.545, 19.622], [8.769, 6.586, 22.154], [3.477, 2.907, 20.03], [2.405, 4.834, 21.882], [3.974, 0.699, 17.795], [7.65, 4.836, 21.869], [1.088, 4.648, 16.306], [4.892, 3.09, 23.651], [7.334, 10.08, 23.687], [6.186, 1.334, 23.273], [5.356, 6.783, 16.475], [3.522, 6.587, 22.174], [10.163, 4.875, 19.389], [8.767, 10.085, 22.153], [2.078, 3.083, 23.698], [1.532, 8.73, 16.545], [8.35, 6.785, 15.989], [6.136, 2.93, 20.277], [6.186, 4.835, 23.271], [10.136, 3.085, 23.629], [0.931, 4.833, 23.264], [1.012, 10.343, 19.379], [9.432, 0.967, 17.674], [5.797, 5.229, 18.709], [4.931, 1.342, 21.692], [4.932, 8.336, 21.69], [7.335, 6.586, 23.685], [2.077, 6.586, 23.691], [0.113, 5.897, 17.547], [7.651, 8.335, 21.866], [10.178, 1.339, 21.672], [9.675, 3.678, 16.008], [8.939, 3.085, 19.968], [10.179, 8.34, 21.674], [4.155, 8.416, 17.76], [2.022, 10.022, 13.625], [6.188, 8.333, 23.269], [3.223, 2.242, 16.619], [7.334, 3.087, 23.687], [0.93, 8.337, 23.262], [3.693, 6.72, 19.889], [3.52, 10.089, 22.174], [4.89, 10.089, 23.646], [6.864, 8.017, 18.536], [2.076, 10.086, 23.695], [7.733, 10.028, 18.191], [6.944, 1.544, 18.218], [5.035, 1.426, 19.534], [1.647, 0.85, 16.912], [10.137, 6.587, 23.628], [4.891, 6.587, 23.65], [0.581, 3.148, 18.547], [5.129, 8.488, 19.593], [1.531, 2.843, 15.437], [2.484, 9.819, 18.066], [2.874, 4.291, 17.199], [3.913, 4.509, 18.974], [8.768, 3.086, 22.154], [10.304, 1.508, 19.405], [2.403, 1.338, 21.879], [10.179, 4.834, 21.676], [8.984, 10.132, 19.995], [2.406, 8.339, 21.881], [4.929, 4.84, 21.691], [8.362, 5.123, 18.5], [10.135, 10.091, 23.628], [7.65, 1.335, 21.876], [4.584, 1.878, 15.296], [7.046, 6.358, 17.415], [6.217, 10.164, 19.623], [6.319, 1.613, 16.221], [2.16, 8.234, 14.714], [6.842, 10.233, 16.421], [10.033, 0.137, 14.651], [3.707, 9.952, 19.981], [10.231, 9.56, 13.848], [1.334, 6.293, 15.236], [9.405, 8.683, 17.806], [8.177, 2.067, 15.339], [3.987, 8.345, 15.392], [10.426, 1.538, 15.942], [2.55, 5.666, 12.285], [1.835, 5.48, 19.402], [9.526, 6.733, 20.058], [10.474, 8.32, 14.393], [7.224, 3.81, 16.528], [8.149, 3.411, 12.148], [8.352, 3.309, 15.923], [2.346, 6.728, 19.448], [10.122, 7.482, 16.313], [4.542, 7.842, 16.522]]}, "structure_after_r2SCAN": {"cell_angstrom": [10.5, 10.5, 29.0], "elements": "O O O O O Si Si O O O O O O O Si O O Si O O O Si Si Si Si O O Si O O O Si O Si O O O O O O O Si O O O Si O Si O O Si Si O O Si O Si O O Si Si O O O Si O Si O O Si O Si Hf Hf Hf Hf Hf O O O O Hf O O Hf O Hf Hf Hf O O O O Hf O Hf O O O O O O O O O O O O O O O Hf Hf O Hf O Hf O O O Hf O Hf O O O O Hf O Hf O Hf Hf Hf O O O O O O O O O Hf O Zr Zr O O O B O O O O Zr O O O O O O B B Zr B", "tags": "1110111100111110000111101000101100000110110110000100000100101100011000012121212121222121221112221112222122112112122122121111221111112122122122111111111111111111111111", "positions_angstrom": [[3.226, 8.271, 12.616], [2.3, 7.413, 10.303], [2.213, 4.494, 10.024], [6.349, 4.383, 5.784], [6.878, 9.009, 9.25], [3.2, 7.003, 11.574], [1.969, 4.308, 11.613], [4.716, 6.91, 11.119], [3.03, 7.819, 6.136], [0.044, 4.913, 8.514], [10.405, 0.244, 10.021], [5.01, 3.157, 17.915], [8.089, 10.35, 11.212], [6.45, 5.138, 11.583], [2.927, 9.92, 12.279], [4.617, 9.996, 6.304], [5.6, 1.878, 5.79], [1.66, 4.864, 8.57], [2.139, 3.711, 7.538], [1.795, 8.084, 19.158], [7.262, 7.713, 11.456], [6.683, 3.555, 11.475], [2.449, 8.8, 9.461], [7.954, 4.515, 6.048], [6.254, 6.55, 10.894], [3.749, 8.804, 8.485], [10.024, 2.492, 7.47], [2.183, 3.877, 5.917], [6.591, 2.989, 9.941], [4.959, 3.397, 7.863], [10.159, 9.686, 12.538], [9.614, 3.176, 11.5], [3.728, 3.622, 5.487], [8.817, 10.15, 6.184], [9.662, 0.844, 5.452], [1.021, 2.878, 5.322], [1.15, 9.013, 8.482], [5.506, 2.79, 12.289], [6.487, 6.423, 9.299], [2.187, 6.271, 7.975], [0.367, 4.146, 11.895], [4.127, 2.12, 11.735], [5.723, 0.973, 8.262], [9.34, 8.462, 9.878], [2.513, 9.888, 10.687], [6.803, 7.678, 8.335], [1.872, 5.429, 5.509], [10.202, 9.527, 8.966], [5.679, 7.827, 7.166], [4.043, 0.603, 12.296], [5.149, 3.364, 6.235], [10.038, 2.383, 5.842], [9.385, 9.998, 7.685], [8.171, 4.303, 7.663], [5.798, 0.552, 6.68], [4.185, 2.096, 10.104], [9.48, 3.697, 8.411], [8.848, 3.365, 5.302], [9.993, 1.721, 12.053], [4.233, 8.568, 6.971], [7.89, 8.894, 10.525], [9.346, 3.148, 9.907], [7.244, 10.468, 6.301], [8.555, 5.945, 5.531], [9.135, 7.288, 6.251], [2.822, 3.027, 12.122], [5.377, 2.36, 9.042], [8.223, 7.359, 7.61], [0.26, 7.228, 6.428], [1.817, 6.752, 6.464], [8.934, 8.699, 5.449], [9.666, 0.27, 11.47], [0.995, 1.529, 23.297], [7.203, 3.759, 18.849], [3.59, 3.28, 22.212], [10.396, 8.749, 19.668], [8.838, 6.779, 22.189], [3.546, 3.097, 20.061], [2.473, 5.028, 21.916], [4.059, 0.906, 17.846], [7.718, 5.03, 21.904], [1.187, 4.839, 16.37], [4.96, 3.284, 23.685], [7.402, 10.274, 23.722], [6.254, 1.528, 23.308], [5.407, 6.958, 16.55], [3.59, 6.781, 22.209], [10.24, 5.084, 19.431], [8.836, 10.279, 22.188], [2.147, 3.277, 23.733], [1.619, 8.902, 16.598], [8.418, 6.965, 16.044], [6.196, 3.147, 20.329], [6.255, 5.029, 23.305], [10.205, 3.279, 23.664], [0.999, 5.027, 23.299], [1.091, 10.547, 19.417], [9.513, 1.17, 17.717], [5.901, 5.423, 18.763], [5.0, 1.536, 21.727], [5.0, 8.53, 21.725], [7.404, 6.779, 23.72], [2.145, 6.78, 23.726], [0.204, 6.096, 17.587], [7.719, 8.529, 21.901], [10.247, 1.533, 21.707], [9.771, 3.876, 16.051], [9.025, 3.281, 20.01], [10.248, 8.533, 21.709], [4.24, 8.647, 17.792], [2.054, 10.108, 13.606], [6.256, 8.527, 23.304], [3.31, 2.45, 16.677], [7.403, 3.28, 23.722], [0.999, 8.53, 23.296], [3.779, 6.921, 19.911], [3.588, 10.282, 22.208], [4.959, 10.282, 23.68], [6.936, 8.223, 18.569], [2.144, 10.28, 23.729], [7.811, 10.234, 18.238], [7.03, 1.748, 18.276], [5.114, 1.619, 19.577], [1.733, 1.042, 16.951], [10.206, 6.78, 23.663], [4.959, 6.781, 23.685], [0.649, 3.343, 18.554], [5.205, 8.693, 19.633], [1.628, 3.043, 15.489], [2.563, 10.023, 18.103], [2.971, 4.497, 17.255], [4.019, 4.703, 19.032], [8.836, 3.28, 22.189], [10.385, 1.708, 19.445], [2.472, 1.532, 21.914], [10.247, 5.028, 21.711], [9.068, 10.341, 20.03], [2.474, 8.533, 21.916], [4.998, 5.034, 21.726], [8.451, 5.329, 18.54], [10.203, 10.285, 23.662], [7.718, 1.529, 21.91], [4.668, 2.103, 15.349], [7.114, 6.557, 17.474], [6.292, 10.366, 19.668], [6.41, 1.839, 16.273], [2.222, 8.373, 14.779], [6.939, 10.454, 16.47], [10.139, 0.328, 14.686], [3.78, 10.143, 20.015], [10.304, 9.727, 13.911], [1.418, 6.461, 15.265], [9.483, 8.88, 17.859], [8.267, 2.279, 15.358], [4.057, 8.513, 15.424], [10.519, 1.737, 15.989], [2.563, 5.687, 12.276], [1.917, 5.676, 19.439], [9.615, 6.931, 20.091], [10.535, 8.494, 14.478], [7.326, 3.994, 16.593], [8.156, 3.44, 12.14], [8.452, 3.506, 15.967], [2.432, 6.924, 19.476], [10.175, 7.669, 16.373], [4.608, 8.034, 16.57]]}, "run_times": ["melt and quench of 2 cells with the learned potential PET-MAD, 64 runs (166 atoms): 2,030 to 6,661 s each on 4 vCPUs (AMD EPYC, Intel Xeon).", "r²SCAN relaxation, 127 runs (166 atoms): 93 to 760 s each on 16 vCPUs (AMD EPYC, Intel Xeon).", "HSE06 single point, 4 runs (166 atoms): 392 to 608 s each on 16 vCPUs (AMD EPYC)."]}